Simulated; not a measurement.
{"formula": "Zr5FeSb3", "space_group": "P6_3/mcm", "property": "Mössbauer parameters", "of": {"nucleus": "121Sb"}, "method": {"name": "r²SCAN", "program": "dft", "known_error": "In our tests its isomer shifts missed 16 measured ones by 0.5 mm/s on average, and its quadrupole couplings missed 83 measured ones of various elements, three of them Sb's, by 10% in the median."}, "notes": ["The parameters are for atoms at rest. Velocities are for the γ ray of 37.13 keV. The coupling is eQVzz, for the ground level's tabulated quadrupole moment Q of −543 mb (Stone, IAEA, INDC(NDS)-0833, 2021).", "The hyperfine field rests on the calculated magnetic order, leaves out its orbital and dipolar parts, and isn't given as a value. At Sb in Pd₂MnSb it was 15% too large (Phys. Rev. C 13, OSTI 7362589).", "The isomer shift is against InSb, from the density at the nucleus by a straight line that is fitted to the measured shifts of 16 sites. In our tests that line put InSb itself at +0.47 mm/s, and not at zero. How well it ranks similar crystals hasn't been tested.", "Spin–orbit coupling is left out, which can move the gradients at and beside Sb. In our tests it moved some heavy elements' by next to nothing, and Bi's in Bi₂Se₃ by over half.", "The gradients are those of the magnetic state, whose order, uneven filling of the orbitals or slight distortion can give a site a gradient or an asymmetry that the structure's symmetry forbids.", "A range runs over a site's atoms, which the magnetic state makes differ.", "The remaining notes are on the crystal's structure and ground state.", "r²SCAN puts the magnetic metals Cr, Fe and Co too low in energy beside many of their compounds, so one that has been made can seem unstable, most of all where that element is among its competing phases.", "A non-collinear magnetic order, of which none was calculated, may be lower.", "r²SCAN can give a metal moments that are too large, or that the real one lacks, and can choose the wrong order."], "caution": "The crystal's structure or ground state is in some doubt; see the notes after the results.", "structure": {"cell": {"a": 8.648, "c": 5.8}, "sites": [["Zr", "4d", "1/3", "2/3", 0], ["Zr", "6g", 0.2626, 0, 0.25], ["Fe", "2b", 0, 0, 0], ["Sb", "6g", 0.615, 0, 0.25]], "relaxed_in": "r²SCAN", "starting_structure": "a calculated one from the Materials Project"}, "values": {"sites": {"Sb": {"isomer_shift_mm_per_s": {"from": 1.88, "to": 1.92}, "quadrupole_coupling_mm_per_s": {"from": 2.54, "to": 2.77}, "Vzz_1e21_V_per_m2": {"from": -6.33, "to": -5.8}, "asymmetry": {"from": 0.33, "to": 0.69}, "Vzz_axis": "at right angles to c", "contact_hyperfine_field_T": null}}}, "ground_state": {"method": "r²SCAN", "program": "dft", "energy_above_hull_meV_per_atom": 19, "magnetic_order": "antiferromagnetic"}, "notes_on_the_results": {"notes": ["At Sb the calculation gives a contact hyperfine field of size 0.0 to 10.5 T.", "By Löwdin's projections, Sb's valence shell holds 1.48 s and 3.67 p electrons, of which the p orbital along the axis of Vzz holds 1.25 electrons, and the two across it 1.21 each on average. These counts move charge from anions to cations, so they compare only between sites with like neighbours, and to about 0.03 electron. In our tests an imbalance of under 0.2 electron followed the gradient poorly. In a few test crystals an s electron was worth about −19 mm/s of shift, and a p electron +1.", "The remaining notes are on the crystal's structure and ground state.", "In its magnetic order, a distortion shifts atoms by up to 0.08 Å, which is averaged out in the structure that is given."]}, "run_times": {"this_property": ["r²SCAN single point with electric field gradients, 2 runs (36 atoms, spin-polarised): 2.2 min (75 k-points) and 4.0 min (144 k-points) on 16 vCPUs (AMD EPYC).", "r²SCAN single point (36 atoms, 180 k-points, spin-polarised): 6.5 min on 16 vCPUs (AMD EPYC).", "Together these used 3.4 vCPU-hours."]}}